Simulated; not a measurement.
{"formula": "K6MgO4", "space_group": "P6_3mc", "property": "Seebeck coefficient against doping and temperature", "of": {"carriers": "holes"}, "method": {"name": "Boltzmann equation at a constant relaxation time, on r²SCAN's bands with spin–orbit coupling", "program": "The DFT code and BoltzTraP2 26.3.1", "known_error": "In our only tests with gaps over 1 eV in r²SCAN, on three oxides and TiCoSb, whose gaps reach 2.2 eV, it fell short of all 14 measured coefficients, typically by a third."}, "notes": ["BoltzTraP2 interpolated the bands from 33 k-points that symmetry leaves distinct, and misses further points near the edges by about 2 meV.", "Each mass is that of one parabolic band with as many holes and the same conductivity or Seebeck coefficient.", "The values without an axis are for grains of all orientations side by side.", "While one sign of carrier conducts, the coefficient depends on how the relaxation time changes with energy, and not on its length. The second set of values has scattering in proportion to the density of states, which in doped crystals missed measurements by more, nearly always falling short, and sometimes had the wrong sign.", "Doping only moves the Fermi level in the static crystal's bands, which is crude at 10²¹ per cm³. Phonon drag and polarons are left out, and whether the crystal can be so doped or so heated isn't calculated.", "The remaining notes are on the crystal's structure and ground state.", "The gap in r²SCAN is typically 20 to 30% too narrow, by our tests."], "caution": "Some of these results are doubtful; see the notes after them.", "values": {"net_doping_per_cm3": [1e+18, 1e+19, 1e+20, 1e+21], "seebeck_coefficient_microvolt_per_K": {"300 K": [650, 452, 257, 81], "600 K": [739, 541, 343, 155], "900 K": [804, 606, 408, 214]}, "seebeck_coefficient_with_scattering_by_density_of_states_microvolt_per_K": {"300 K": [596, 398, 206, 34], "600 K": [687, 489, 291, 99], "900 K": [750, 552, 354, 157]}, "seebeck_coefficient_by_axis_microvolt_per_K": {"a": {"300 K": [647, 448, 253, 70], "600 K": [731, 532, 335, 145], "900 K": [797, 599, 401, 208]}, "c": {"300 K": [658, 460, 266, 100], "600 K": [753, 555, 358, 170], "900 K": [814, 616, 418, 224]}}, "conductivity_over_relaxation_time_1e18_per_ohm_m_s": {"300 K": [0.0069, 0.069, 0.68, 5.3], "600 K": [0.0038, 0.038, 0.37, 2.9], "900 K": [0.002, 0.02, 0.19, 1.7]}, "conductivity_over_relaxation_time_by_axis_1e18_per_ohm_m_s": {"a": {"300 K": [0.0069, 0.069, 0.67, 5.1], "600 K": [0.0036, 0.036, 0.35, 2.7], "900 K": [0.0018, 0.018, 0.17, 1.5]}, "c": {"300 K": [0.007, 0.07, 0.68, 5.8], "600 K": [0.0042, 0.042, 0.41, 3.4], "900 K": [0.0023, 0.023, 0.23, 2.0]}}, "fermi_level_below_the_valence_band_top_eV": {"300 K": [-0.13, -0.07, -0.01, 0.08], "600 K": [-0.34, -0.22, -0.1, 0.03], "900 K": [-0.59, -0.41, -0.23, -0.05]}, "conductivity_mass_in_electron_masses": {"300 K": [4.1, 4.1, 4.2, 5.3], "600 K": [7.5, 7.5, 7.7, 9.7], "900 K": [14, 14, 15, 17]}, "seebeck_mass_in_electron_masses": {"300 K": [3.4, 3.4, 3.3, 2.8], "600 K": [3.4, 3.3, 3.3, 3.2], "900 K": [3.7, 3.7, 3.7, 3.6]}, "highest_power_factor_over_relaxation_time_1e10_W_per_m_K2_s": {"300 K": 5.6, "600 K": 7.3, "900 K": 7.7}, "doping_at_that_power_factor_per_cm3": {"300 K": 3e+20, "600 K": 6e+20, "900 K": 1e+21}, "seebeck_coefficient_at_that_power_factor_microvolt_per_K": {"300 K": 165, "600 K": 191, "900 K": 214}, "gap_of_these_bands_eV": 2.24}, "structure": {"cell": {"a": 8.451, "c": 6.571}, "sites": [["K", "6c", 0.1444, 0.8556, 0], ["K", "6c", 0.4645, 0.5355, 0.322], ["Mg", "2b", "1/3", "2/3", 0.717], ["O", "2b", "1/3", "2/3", 0.0219], ["O", "6c", 0.2016, 0.7984, 0.6172]], "relaxed_in": "r²SCAN", "starting_structure": "a calculated one from the Materials Project"}, "ground_state": {"method": "r²SCAN", "program": "dft", "energy_above_hull_meV_per_atom": 0, "magnetic_order": "none"}, "notes_on_the_results": {"notes": ["The bands have a gap of 2.24 eV, against a gap of 2.24 eV without spin–orbit coupling.", "Within 0.3 eV of their top, the valence bands have maxima at Γ (one valley), at M (3 valleys, 0.17 eV lower), at M (one valley, in one spin–orbit branch, 0.20 eV lower), at K (one valley, in one spin–orbit branch, 0.20 eV lower) and further off at other points. Valleys with a barrier of under 15 meV between them count as one. Where the coupling parts the spins, a valley that is named for a point may lie beside it.", "The highest power factor is sought among the dopings of 10¹⁷ to 10²¹ per cm³ that give the coefficient the carriers' own sign, and leave the Fermi level within 0.5 eV of the gap. At 900 K it is still rising at one of those limits."]}, "run_times": {"this_property": ["r²SCAN+SOC single point with band energies, 2 runs (22 atoms, 36 k-points): 61 s (bands at 20 k-points) and 2.0 min (bands at 33 k-points) on 16 vCPUs (Intel Xeon).", "BoltzTraP2, band interpolation and Boltzmann transport (22 atoms, 48 bands, 33 irreducible k-points): 7 s on 4 vCPUs (AMD EPYC).", "BoltzTraP2, band interpolation and search for valleys (22 atoms, 48 bands, 33 irreducible k-points): 2 s on 4 vCPUs (AMD EPYC).", "Together these used 50 vCPU-minutes."]}}